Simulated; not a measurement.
{"formula": "BaPt2In9", "space_group": "P6/mmm", "property": "electric field gradients and quadrupole couplings", "method": {"name": "r²SCAN", "program": "dft", "known_error": "In our tests on 74 crystals, 83 quadrupole couplings of various elements lay typically 10% from the measured ones, and within 25% four times in five, though small ones can be far off."}, "notes": ["Spin–orbit coupling is left out, which can move the gradients at and beside Pt and In. In our tests it moved some heavy elements' by next to nothing, and Bi's in Bi₂Se₃ by over half."], "caution": "Some of these results are doubtful; see the notes after them.", "structure": {"cell": {"a": 9.025, "c": 4.383}, "sites": [["Ba", "1a", 0, 0, 0], ["Pt", "2c", "1/3", "2/3", 0], ["In", "3f", 0.5, 0, 0], ["In", "6m", 0.2057, 0.4114, 0.5]], "relaxed_in": "r²SCAN", "starting_structure": "a calculated one from the Alexandria database"}, "values": {"sites": null}, "ground_state": {"method": "r²SCAN", "program": "dft", "energy_above_hull_meV_per_atom": 99, "magnetic_order": "none"}, "notes_on_the_results": {"notes": ["The gradients are for atoms at rest. Vzz is the tensor's principal value of largest size, in 10²¹ V/m², and η its asymmetry. A site's number counts its element's sites in the structure's order. None is given as a value, since a gradient at Pt didn't settle.", "The gradient at Pt didn't settle, since its Vzz of about −0.37 changes by 0.39 on a coarser mesh of k-points.", "Vzz at other sites: Ba +0.23, In1 −27.6, In2 +2.29. Vzz at Ba is unsure, since it changes much with the k-points.", "At another element's site that isn't called unsure, a coarser mesh of k-points may change the gradient by up to a quarter, or by 0.04 × 10²¹ V/m² where it is small."]}, "run_times": {"this_property": ["r²SCAN single point with electric field gradients (12 atoms, 735 k-points, 800 eV cutoff): 18 s on 16 vCPUs (AMD EPYC).", "r²SCAN single point with electric field gradients (12 atoms, 396 k-points, 800 eV cutoff): 1.9 min on 4 vCPUs (Intel Xeon).", "Together these used 12 vCPU-minutes."]}}